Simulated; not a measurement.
{"series": "The step along [1-11] on RuAl(110)", "what_changes": "the terraces' width", "about": "These values are gathered from the members' own records, and the series may have further members that aren't given here. A pair of members is compared in the methods that have both. The methods disagree on it if two put it in opposite orders, each by more than any stated margin, and it's otherwise too close to tell if one is within that margin. Signs are counted likewise. A percentage is null where the mean size is within the margin. Agreement between methods doesn't show that they're right.", "quantities": [{"quantity": "the step's energy, in meV/Å", "methods_and_checks": ["Single points in VASP on PBEsol's structures, each stretched to the method's own bulk lattice, at 0 K and with no reconstruction. The slabs are about 18 Å thick, with 0.3 eV of smearing. The method missed our check against 13 measured step energies: r²SCAN+rVV10 was within 20% on Cu, Ag, Pt and Pb, but far off on TiN(111) and Nb(110). Its dipoles were 28% and 76% under two measured ones."], "members": [{"member": "6.1 Å, on (3 2 -1)", "note": "In r²SCAN+rVV10, spin lowers the thinner slab by 47 meV for each period of step, so that method's values, which are without spin, aren't of its lowest state. The other methods weren't tried with spin.", "r²SCAN+rVV10": 164.4, "PBEsol": 157.9, "RPBE": 136.9, "LDA": 161.4}, {"member": "8.5 Å, on (4 3 -1)", "note": "In r²SCAN+rVV10, spin lowers the thinner slab by 26 meV for each period of step, so that method's values, which are without spin, aren't of its lowest state. The other methods weren't tried with spin.", "r²SCAN+rVV10": 167.8, "PBEsol": 160.2, "RPBE": 139.3, "LDA": 163.5}, {"member": "10.9 Å, on (5 4 -1)", "note": "In r²SCAN+rVV10, spin lowers the thinner slab by 27 meV for each period of step, so that method's values, which are without spin, aren't of its lowest state. The other methods weren't tried with spin.", "r²SCAN+rVV10": 167.4, "PBEsol": 158.8, "RPBE": 138.1, "LDA": 161.9}, {"member": "13.4 Å, on (6 5 -1)", "note": "In r²SCAN+rVV10, spin lowers the thinner slab by 32 meV for each period of step, so that method's values, which are without spin, aren't of its lowest state. The other methods weren't tried with spin.", "r²SCAN+rVV10": 168.6, "PBEsol": 158.8, "RPBE": 138.7, "LDA": 161.9}], "agreement": {"margin": 3.0, "all methods": {"on_each_member's_sign": {"agree": 4, "disagree": 0}, "on_each_pair's_order": {"agree": 0, "disagree": 0, "too_close_to_tell": 6}}, "PBEsol against r²SCAN+rVV10": {"on_each_member's_sign": {"agree": 4, "disagree": 0}, "on_each_pair's_order": {"agree": 0, "disagree": 0, "too_close_to_tell": 6}, "mean_difference": -8.12, "mean_absolute_difference_as_percent_of_the_mean_size": 4.9, "mean_absolute_difference_in_changes_between_members_as_percent_of_their_mean_size": null}, "RPBE against r²SCAN+rVV10": {"on_each_member's_sign": {"agree": 4, "disagree": 0}, "on_each_pair's_order": {"agree": 0, "disagree": 0, "too_close_to_tell": 6}, "mean_difference": -28.8, "mean_absolute_difference_as_percent_of_the_mean_size": 17.2, "mean_absolute_difference_in_changes_between_members_as_percent_of_their_mean_size": null}, "LDA against r²SCAN+rVV10": {"on_each_member's_sign": {"agree": 4, "disagree": 0}, "on_each_pair's_order": {"agree": 0, "disagree": 0, "too_close_to_tell": 6}, "mean_difference": -4.88, "mean_absolute_difference_as_percent_of_the_mean_size": 2.9, "mean_absolute_difference_in_changes_between_members_as_percent_of_their_mean_size": null}}}, {"quantity": "the step's dipole, in debye for each period", "methods_and_checks": ["Single points in VASP on PBEsol's structures, each stretched to the method's own bulk lattice, at 0 K and with no reconstruction. The slabs are about 18 Å thick, with 0.3 eV of smearing. The method missed our check against 13 measured step energies: r²SCAN+rVV10 was within 20% on Cu, Ag, Pt and Pb, but far off on TiN(111) and Nb(110). Its dipoles were 28% and 76% under two measured ones."], "members": [{"member": "6.1 Å, on (3 2 -1)", "note": "In r²SCAN+rVV10, spin lowers the thinner slab by 47 meV for each period of step, so that method's values, which are without spin, aren't of its lowest state. The other methods weren't tried with spin.", "PBEsol": 0.102, "RPBE": 0.092, "LDA": 0.101}, {"member": "8.5 Å, on (4 3 -1)", "note": "In r²SCAN+rVV10, spin lowers the thinner slab by 26 meV for each period of step, so that method's values, which are without spin, aren't of its lowest state. The other methods weren't tried with spin.", "r²SCAN+rVV10": 0.09, "PBEsol": 0.087, "RPBE": 0.08, "LDA": 0.085}, {"member": "10.9 Å, on (5 4 -1)", "note": "In r²SCAN+rVV10, spin lowers the thinner slab by 27 meV for each period of step, so that method's values, which are without spin, aren't of its lowest state. The other methods weren't tried with spin.", "r²SCAN+rVV10": 0.092, "PBEsol": 0.089, "RPBE": 0.081, "LDA": 0.087}, {"member": "13.4 Å, on (6 5 -1)", "note": "In r²SCAN+rVV10, spin lowers the thinner slab by 32 meV for each period of step, so that method's values, which are without spin, aren't of its lowest state. The other methods weren't tried with spin.", "r²SCAN+rVV10": 0.088, "PBEsol": 0.084, "RPBE": 0.076, "LDA": 0.081}], "agreement": {"margin": 0.02, "all methods": {"on_each_member's_sign": {"agree": 4, "disagree": 0}, "on_each_pair's_order": {"agree": 0, "disagree": 0, "too_close_to_tell": 6}}, "RPBE against PBEsol": {"on_each_member's_sign": {"agree": 4, "disagree": 0}, "on_each_pair's_order": {"agree": 0, "disagree": 0, "too_close_to_tell": 6}, "mean_difference": -0.00825, "mean_absolute_difference_as_percent_of_the_mean_size": 9.1, "mean_absolute_difference_in_changes_between_members_as_percent_of_their_mean_size": null}, "LDA against PBEsol": {"on_each_member's_sign": {"agree": 4, "disagree": 0}, "on_each_pair's_order": {"agree": 0, "disagree": 0, "too_close_to_tell": 6}, "mean_difference": -0.002, "mean_absolute_difference_as_percent_of_the_mean_size": 2.2, "mean_absolute_difference_in_changes_between_members_as_percent_of_their_mean_size": null}, "r²SCAN+rVV10 against PBEsol": {"on_each_member's_sign": {"agree": 3, "disagree": 0}, "on_each_pair's_order": {"agree": 0, "disagree": 0, "too_close_to_tell": 3}, "mean_difference": 0.00333, "mean_absolute_difference_as_percent_of_the_mean_size": 3.8, "mean_absolute_difference_in_changes_between_members_as_percent_of_their_mean_size": null}}}]}